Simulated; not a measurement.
{"material": "Sr₀.₅Pb₀.₅TiO₃/YLuO₃ on KTaO₃(001)", "family": "junctions of perovskite oxides", "design": {"substrate": "KTaO3", "face": "001", "first": "Sr0.5Pb0.5TiO3", "second": "YLuO3"}, "junction": "Sr₀.₅Pb₀.₅TiO₃/YLuO₃ on KTaO₃(001)", "structure": "perovskite", "substrate": "KTaO₃", "face": "(001)", "method": {"program": "dft", "version": "0.2.0 for most permittivities and relaxations of superlattices", "settings": "PAW at 520 eV. Each layer is relaxed in r²SCAN as a strained bulk crystal. Its band edges are those of a dielectric-dependent hybrid, which is PBE0 with its share of exact exchange set once to the inverse of the layer's electronic permittivity in r²SCAN. r²SCAN adds the shifts from a finer k-mesh and from spin–orbit coupling. The potentials at the atoms of an r²SCAN superlattice line up the two layers, whose middles are held while the interfaces relax, and the barriers are the mean of its two interfaces'."}, "check_against_measurements": {"summary": "The barrier for holes was compared with five measured junctions (Schafranek et al., 2011; Treske et al., 2015; Baniecki et al., 2017; Kim et al., 2019; Hoffmann et al., 2026), which are too few for a verdict. Two of the five are photoemission values that their authors think 0.3 and 0.4 eV too small, and two more junctions were left out since laboratories disagree. Its mean error was 0.58 eV in a value, more than the measured values' mean size of 0.34 eV, and 0.43 eV in a change between two junctions, which beats predicting no change (0.73 eV) only through one of the five. Two barriers calculated as 1.1 eV were measured as 0.16 and 0.30 eV, and one calculated as −0.54 eV as 0.15 eV. HSE06, which hadn't been chosen beforehand, did better on the same five, with 0.37 eV in a value and 0.16 eV in a change. The barrier for electrons did worse than predicting no change, with a mean error of 1.2 eV on six junctions, whose values were derived from valence offsets and gaps, or from tunnelling fits that their authors call underestimates (Kim et al., 2017 and 2019; Cho et al., 2021). Alloys and the gaps are unchecked.", "properties": {"barrier for holes": {"bar": "missed, with too few cases, an error in a change of 0.43 eV, against a bar of 0.35 and 0.73 for predicting no change, and an error in a value of 0.58 eV, against a bar of 0.17", "least_change_taken_as_resolved": "0.75 eV"}}, "failed": {"barrier for electrons": "an error in a change of 0.83 eV, against a bar of 0.13 and 0.27 for predicting no change"}}, "warnings": "An alloy is one small ordered cell, the interfaces are undoped, and the atoms don't vibrate. Whether a layer could be grown, or would relax its strain, separate or take another structure, is untested. Each bulk layer keeps a centre of inversion, so a ferroelectric is calculated unpolarised. The superlattice's free planes can polarise. In five junctions with a titanate, barring their moves in the plane changed the r²SCAN line-up by up to 0.05 eV. Relaxed in the DFT code's r²SCAN, eleven alloys' lattice constants lay from 0.1% below to 0.8% above the interpolated ones, so an alloy's strains can be out by that much. Two B cations in equal amounts are in rock-salt order, whose gap may be far from a random alloy's. The layers share an AO plane at one interface and a BO₂ plane at the other, and the barriers are the mean of the two. Those planes leave no charge even where the cations' valences differ, so any electron gas is left out.", "definitions": "The barrier for electrons is the second layer's conduction edge less the first's, and that for holes is the first's valence edge less the second's. Of the four methods, the last is the result, and the only one that the check against measurements speaks of. The substrate only sets the lattice in the plane. Strain is positive under tension, against a lattice that in an alloy is interpolated linearly between calculated ones.", "barriers_from_the_first_layer_into_the_second_eV": {"r²SCAN": {"electrons": 2.963, "holes": -0.165}, "HSE06": {"electrons": 2.742, "holes": 0.466}, "dielectric-dependent hybrid": {"electrons": 3.035, "holes": 0.863}, "that hybrid with spin–orbit coupling": {"electrons": 3.052, "holes": 0.674}}, "calculated_alignment": "straddling (type I)", "layers": [{"material": "Sr₀.₅Pb₀.₅TiO₃", "is_an_ordered_model_of_an_alloy": true, "strains_along_the_cell_vectors_in_the_plane_percent": [1.79, 1.79], "principal_strains_in_the_plane_percent": [1.79, 1.79], "strain_along_the_growth_percent": -1.26, "mean_bonds_A": {"Ti–O": 1.979}, "mean_B_O_B_angles_degrees": {"in the plane": 173.8, "across the plane": 171.5}, "electronic_permittivity_r2scan": 6.56, "share_of_exact_exchange": 0.152, "orbitals_of_the_edges_r2scan": {"valence": {"O 2p": 0.749, "Pb 6s": 0.248}, "conduction": {"O 2p": 0.006, "Ti 3d": 0.993}}, "gap_eV": {"r²SCAN": 1.862, "HSE06": 2.687, "dielectric-dependent hybrid": 2.646, "that hybrid with spin–orbit coupling": 2.618}, "structure_before_relaxing_A": {"symbols": ["O", "O", "O", "O", "O", "O", "O", "O", "O", "O", "O", "O", "Ti", "Ti", "Ti", "Ti", "Sr", "Pb", "Sr", "Pb"], "cell": [[5.643, 0.0, 0.0], [0.0, 5.643, 0.0], [0.0, 0.0, 7.757182]], "positions": [[1.269675, 1.551825, -0.193939], [4.091175, 1.269675, 0.193939], [1.551825, 4.373325, -0.193939], [4.373325, 4.091175, 0.193939], [0.282136, 0.0, 1.939295], [2.539364, 2.8215, 1.939295], [1.269675, 1.551825, 4.07253], [4.091175, 1.269675, 3.684651], [1.551825, 4.373325, 4.07253], [4.373325, 4.091175, 3.684651], [-0.282136, 0.0, 5.817886], [3.103636, 2.8215, 5.817886], [0.0, 0.0, 0.0], [2.8215, 2.8215, 0.0], [0.0, 0.0, 3.878591], [2.8215, 2.8215, 3.878591], [2.8215, 0.0, 1.939295], [0.0, 2.8215, 1.939295], [2.8215, 0.0, 5.817886], [0.0, 2.8215, 5.817886]]}, "structure_after_relaxing_A": {"symbols": ["O", "O", "O", "O", "O", "O", "O", "O", "O", "O", "O", "O", "Ti", "Ti", "Ti", "Ti", "Sr", "Pb", "Sr", "Pb"], "cell": [[5.643, 0.0, 0.0], [0.0, 5.643, 0.0], [0.0, 0.0, 7.741387]], "positions": [[1.424603, 1.39687, 7.629526], [4.214669, 1.393126, 0.099387], [1.428331, 4.249874, 7.642], [4.218397, 4.24613, 0.111861], [0.151615, 0.008432, 1.935347], [2.684405, 2.812428, 1.935347], [1.424603, 1.39687, 3.982554], [4.214669, 1.393126, 3.771306], [1.428331, 4.249874, 3.97008], [4.218397, 4.24613, 3.758833], [5.491385, -0.008432, 5.80604], [2.958595, 2.830572, 5.80604], [0.0, 0.0, -0.0], [2.8215, 2.8215, 0.0], [0.0, 0.0, 3.870693], [2.8215, 2.8215, 3.870693], [2.808075, 0.000904, 1.935347], [-0.037243, 2.822831, 1.935347], [2.834925, -0.000904, 5.80604], [0.037243, 2.820169, 5.80604]]}}, {"material": "YLuO₃", "is_an_ordered_model_of_an_alloy": false, "strains_along_the_cell_vectors_in_the_plane_percent": [-1.93, -1.93], "principal_strains_in_the_plane_percent": [-1.93, -1.93], "strain_along_the_growth_percent": 3.09, "mean_bonds_A": {"Lu–O": 2.201}, "warning": "The spin–orbit shift of a valence edge with Lu 4f in it is r²SCAN's, and is too large. In LaLuO₃ the DFT code gives 0.21 eV in r²SCAN, and 0.04 eV in the hybrid itself.", "mean_B_O_B_angles_degrees": {"in the plane": 135.5, "across the plane": 132.5}, "electronic_permittivity_r2scan": 4.13, "share_of_exact_exchange": 0.242, "orbitals_of_the_edges_r2scan": {"valence": {"O 2p": 0.689, "Lu 5p": 0.01, "Lu 4f": 0.299}, "conduction": {"O 2s": 0.191, "O 2p": 0.056, "Lu 5s": 0.011, "Lu 6s": 0.156, "Lu 5d": 0.072, "Y 4s": 0.01, "Y 5s": 0.306, "Y 4d": 0.199}}, "gap_eV": {"r²SCAN": 4.66, "HSE06": 5.895, "dielectric-dependent hybrid": 6.544, "that hybrid with spin–orbit coupling": 6.344}, "structure_before_relaxing_A": {"symbols": ["O", "O", "O", "O", "O", "O", "O", "O", "O", "O", "O", "O", "Lu", "Lu", "Lu", "Lu", "Y", "Y", "Y", "Y"], "cell": [[5.643, 0.0, 0.0], [0.0, 5.643, 0.0], [0.0, 0.0, 8.23266]], "positions": [[1.269675, 1.551825, -0.205826], [4.091175, 1.269675, 0.205826], [1.551825, 4.373325, -0.205826], [4.373325, 4.091175, 0.205826], [0.282137, 0.0, 2.058165], [2.539363, 2.8215, 2.058165], [1.269675, 1.551825, 4.322156], [4.091175, 1.269675, 3.910504], [1.551825, 4.373325, 4.322156], [4.373325, 4.091175, 3.910504], [-0.282137, 0.0, 6.174495], [3.103637, 2.8215, 6.174495], [0.0, 0.0, 0.0], [2.8215, 2.8215, 0.0], [0.0, 0.0, 4.11633], [2.8215, 2.8215, 4.11633], [2.8215, 0.0, 2.058165], [0.0, 2.8215, 2.058165], [2.8215, 0.0, 6.174495], [0.0, 2.8215, 6.174495]]}, "structure_after_relaxing_A": {"symbols": ["O", "O", "O", "O", "O", "O", "O", "O", "O", "O", "O", "O", "Lu", "Lu", "Lu", "Lu", "Y", "Y", "Y", "Y"], "cell": [[5.643, 0.0, 0.0], [0.0, 5.643, 0.0], [0.0, 0.0, 8.388643]], "positions": [[1.095072, 1.726242, 7.70552], [3.916572, 1.095258, 0.683124], [1.726428, 4.547742, 7.70552], [4.547928, 3.916758, 0.683124], [0.825901, 0.409324, 2.097161], [1.995599, 3.230824, 2.097161], [1.095072, 1.726242, 4.877446], [3.916572, 1.095258, 3.511198], [1.726428, 4.547742, 4.877446], [4.547928, 3.916758, 3.511198], [4.817099, -0.409324, 6.291483], [3.647401, 2.412176, 6.291483], [-0.0, 0.0, 0.0], [2.8215, 2.8215, 0.0], [0.0, 0.0, 4.194322], [2.8215, 2.8215, 4.194322], [2.958009, -0.304201, 2.097161], [-0.136509, 2.517299, 2.097161], [2.684991, 0.304201, 6.291483], [0.136509, 3.125701, 6.291483]]}}], "superlattice": {"thicknesses_A": {"Sr₀.₅Pb₀.₅TiO₃": 21.3, "YLuO₃": 27.3}, "atoms_held": [1, 3, 6, 8, 11, 14, 17, 20, 23, 26, 29, 31, 34, 36, 39, 42, 45, 48, 51, 53, 56, 59, 63, 66, 70, 73, 76, 79, 82, 85, 89, 92, 95, 98, 102, 105, 108, 111, 115, 118], "structure_before_relaxing_A": {"symbols": ["O", "O", "O", "O", "O", "O", "O", "O", "O", "O", "O", "O", "O", "O", "O", "O", "O", "O", "O", "O", "O", "O", "O", "O", "O", "O", "O", "O", "O", "O", "O", "O", "O", "Ti", "Ti", "Ti", "Ti", "Ti", "Ti", "Ti", "Ti", "Ti", "Ti", "Ti", "Sr", "Sr", "Sr", "Pb", "Pb", "Pb", "Sr", "Sr", "Pb", "Pb", "Pb", "O", "O", "O", "O", "O", "O", "O", "O", "O", "O", "O", "O", "O", "O", "O", "O", "O", "O", "O", "O", "O", "O", "O", "O", "O", "O", "O", "O", "O", "O", "O", "O", "O", "O", "O", "O", "O", "O", "O", "Lu", "Lu", "Lu", "Lu", "Lu", "Lu", "Lu", "Lu", "Lu", "Lu", "Lu", "Lu", "Lu", "Y", "Y", "Y", "Y", "Y", "Y", "Y", "Y", "Y", "Y", "Y", "Y", "Y"], "cell": [[5.643, 0.0, 0.0], [0.0, 5.643, 0.0], [0.0, 0.0, 48.551904]], "positions": [[1.424603, 1.39687, 48.440043], [1.424603, 1.39687, 7.629526], [1.424603, 1.39687, 15.370913], [4.214669, 1.393126, 7.840774], [4.214669, 1.393126, 15.582161], [1.428331, 4.249874, 48.452517], [1.428331, 4.249874, 7.642], [1.428331, 4.249874, 15.383387], [4.218397, 4.24613, 7.853248], [4.218397, 4.24613, 15.594635], [0.151615, 0.008432, 1.935347], [0.151615, 0.008432, 9.676734], [0.151615, 0.008432, 17.418121], [2.684405, 2.812428, 1.935347], [2.684405, 2.812428, 9.676734], [2.684405, 2.812428, 17.418121], [1.424603, 1.39687, 3.982554], [1.424603, 1.39687, 11.723941], [1.424603, 1.39687, 19.465328], [4.214669, 1.393126, 3.771306], [4.214669, 1.393126, 11.512693], [4.214669, 1.393126, 19.25408], [1.428331, 4.249874, 3.97008], [1.428331, 4.249874, 11.711467], [1.428331, 4.249874, 19.452854], [4.218397, 4.24613, 3.758833], [4.218397, 4.24613, 11.50022], [4.218397, 4.24613, 19.241607], [5.491385, 5.634568, 5.80604], [5.491385, 5.634568, 13.547427], [2.958595, 2.830572, 5.80604], [2.958595, 2.830572, 13.547427], [2.958595, 2.830572, 21.288814], [-0.0, -0.0, 0.0], [-0.0, -0.0, 7.741387], [-0.0, -0.0, 15.482774], [2.8215, 2.8215, 7.741387], [2.8215, 2.8215, 15.482774], [-0.0, -0.0, 3.870693], [-0.0, -0.0, 11.61208], [-0.0, -0.0, 19.353467], [2.8215, 2.8215, 3.870693], [2.8215, 2.8215, 11.61208], [2.8215, 2.8215, 19.353467], [2.808075, 0.000904, 1.935347], [2.808075, 0.000904, 9.676734], [2.808075, 0.000904, 17.418121], [5.605757, 2.822831, 1.935347], [5.605757, 2.822831, 9.676734], [5.605757, 2.822831, 17.418121], [2.834925, 5.642096, 5.80604], [2.834925, 5.642096, 13.547427], [0.037243, 2.820169, 5.80604], [0.037243, 2.820169, 13.547427], [0.037243, 2.820169, 21.288814], [1.095072, 1.726242, 22.702852], [1.095072, 1.726242, 31.091495], [1.095072, 1.726242, 39.480138], [3.916572, 1.095258, 24.069099], [3.916572, 1.095258, 32.457742], [3.916572, 1.095258, 40.846385], [3.916572, 1.095258, 0.683124], [1.726428, 4.547742, 22.702852], [1.726428, 4.547742, 31.091495], [1.726428, 4.547742, 39.480138], [4.547928, 3.916758, 24.069099], [4.547928, 3.916758, 32.457742], [4.547928, 3.916758, 40.846385], [4.547928, 3.916758, 0.683124], [0.825901, 0.409324, 25.483136], [0.825901, 0.409324, 33.871779], [0.825901, 0.409324, 42.260422], [1.995599, 3.230824, 25.483136], [1.995599, 3.230824, 33.871779], [1.995599, 3.230824, 42.260422], [1.095072, 1.726242, 28.263421], [1.095072, 1.726242, 36.652064], [1.095072, 1.726242, 45.040707], [3.916572, 1.095258, 26.897173], [3.916572, 1.095258, 35.285816], [3.916572, 1.095258, 43.674459], [1.726428, 4.547742, 28.263421], [1.726428, 4.547742, 36.652064], [1.726428, 4.547742, 45.040707], [4.547928, 3.916758, 26.897173], [4.547928, 3.916758, 35.285816], [4.547928, 3.916758, 43.674459], [4.817099, 5.233676, 21.288815], [4.817099, 5.233676, 29.677458], [4.817099, 5.233676, 38.066101], [4.817099, 5.233676, 46.454744], [3.647401, 2.412176, 29.677458], [3.647401, 2.412176, 38.066101], [3.647401, 2.412176, 46.454744], [-0.0, -0.0, 23.385975], [-0.0, -0.0, 31.774618], [-0.0, -0.0, 40.163261], [2.8215, 2.8215, 23.385975], [2.8215, 2.8215, 31.774618], [2.8215, 2.8215, 40.163261], [2.8215, 2.8215, -0.0], [-0.0, -0.0, 27.580297], [-0.0, -0.0, 35.96894], [-0.0, -0.0, 44.357583], [2.8215, 2.8215, 27.580297], [2.8215, 2.8215, 35.96894], [2.8215, 2.8215, 44.357583], [2.958009, 5.338799, 25.483136], [2.958009, 5.338799, 33.871779], [2.958009, 5.338799, 42.260422], [5.506491, 2.517299, 25.483136], [5.506491, 2.517299, 33.871779], [5.506491, 2.517299, 42.260422], [2.684991, 0.304201, 21.288815], [2.684991, 0.304201, 29.677458], [2.684991, 0.304201, 38.066101], [2.684991, 0.304201, 46.454744], [0.136509, 3.125701, 29.677458], [0.136509, 3.125701, 38.066101], [0.136509, 3.125701, 46.454744]]}, "structure_after_relaxing_A": {"symbols": ["O", "O", "O", "O", "O", "O", "O", "O", "O", "O", "O", "O", "O", "O", "O", "O", "O", "O", "O", "O", "O", "O", "O", "O", "O", "O", "O", "O", "O", "O", "O", "O", "O", "Ti", "Ti", "Ti", "Ti", "Ti", "Ti", "Ti", "Ti", "Ti", "Ti", "Ti", "Sr", "Sr", "Sr", "Pb", "Pb", "Pb", "Sr", "Sr", "Pb", "Pb", "Pb", "O", "O", "O", "O", "O", "O", "O", "O", "O", "O", "O", "O", "O", "O", "O", "O", "O", "O", "O", "O", "O", "O", "O", "O", "O", "O", "O", "O", "O", "O", "O", "O", "O", "O", "O", "O", "O", "O", "O", "Lu", "Lu", "Lu", "Lu", "Lu", "Lu", "Lu", "Lu", "Lu", "Lu", "Lu", "Lu", "Lu", "Y", "Y", "Y", "Y", "Y", "Y", "Y", "Y", "Y", "Y", "Y", "Y", "Y"], "cell": [[5.643, 0.0, 0.0], [0.0, 5.643, 0.0], [0.0, 0.0, 48.551904]], "positions": [[1.055817, 1.492524, 47.943916], [1.424603, 1.39687, 7.629526], [1.430388, 1.436454, 15.358836], [4.214669, 1.393126, 7.840774], [4.189237, 1.430329, 15.61363], [1.578431, 4.481929, 47.924279], [1.428331, 4.249874, 7.642], [1.408483, 4.282295, 15.357958], [4.218397, 4.24613, 7.853248], [4.214496, 4.283401, 15.610375], [0.210576, -0.11809, 1.866753], [0.151615, 0.008432, 9.676734], [0.220736, 0.037384, 17.420637], [2.62777, 2.798169, 1.981432], [2.684405, 2.812428, 9.676734], [2.56946, 2.861043, 17.43521], [1.433716, 1.308426, 3.994024], [1.424603, 1.39687, 11.723941], [1.239037, 1.4846, 19.640365], [4.216304, 1.316131, 3.778579], [4.214669, 1.393126, 11.512693], [4.050823, 1.226691, 19.091634], [1.437857, 4.188302, 4.009002], [1.428331, 4.249874, 11.711467], [1.701153, 4.447836, 19.686849], [4.211654, 4.187231, 3.747378], [4.218397, 4.24613, 11.50022], [4.373734, 4.102198, 19.098163], [5.483703, 5.547817, 5.80218], [5.491385, 5.634568, 13.547427], [2.972418, 2.799835, 5.824321], [2.958595, 2.830572, 13.547427], [3.272307, 2.597499, 21.185916], [-0.158223, -0.003605, -0.200644], [0.0, 0.0, 7.741387], [-0.003044, -0.115449, 15.504385], [2.8215, 2.8215, 7.741387], [2.818925, 2.727012, 15.491031], [0.001062, 0.138634, 3.847567], [0.0, 0.0, 11.61208], [-0.155418, 0.138615, 19.410486], [2.818836, 2.913329, 3.871635], [2.8215, 2.8215, 11.61208], [2.900998, 3.015633, 19.385478], [2.760029, 0.024718, 2.059728], [2.808075, 0.000904, 9.676734], [2.758764, -0.038895, 17.359877], [5.659184, 3.013932, 2.017227], [5.605757, 2.822831, 9.676734], [5.663197, 2.731601, 17.346131], [2.838959, 5.698118, 5.835823], [2.834925, 5.642096, 13.547427], [0.018175, 2.971328, 5.842767], [0.037243, 2.820169, 13.547427], [0.111, 2.950612, 21.267345], [1.287612, 1.628635, 22.703479], [1.095072, 1.726242, 31.091495], [1.096357, 1.72329, 39.471662], [4.123894, 1.187816, 24.049561], [3.916572, 1.095258, 32.457742], [3.930764, 1.113386, 40.838381], [3.885611, 0.857971, 0.062092], [2.058719, 4.732056, 22.870211], [1.726428, 4.547742, 31.091495], [1.716366, 4.543081, 39.46714], [4.619932, 3.946407, 24.096225], [4.547928, 3.916758, 32.457742], [4.51996, 3.943216, 40.856574], [4.723316, 3.848506, 0.033629], [0.907793, 0.413946, 25.4981], [0.825901, 0.409324, 33.871779], [0.857378, 0.430846, 42.257465], [2.028532, 3.243564, 25.471966], [1.995599, 3.230824, 33.871779], [1.961327, 3.247781, 42.244657], [1.116017, 1.725726, 28.257149], [1.095072, 1.726242, 36.652064], [1.100807, 1.704864, 45.114109], [3.962405, 1.119638, 26.853432], [3.916572, 1.095258, 35.285816], [3.966581, 1.124304, 43.629497], [1.717246, 4.525036, 28.297521], [1.726428, 4.547742, 36.652064], [1.741041, 4.539764, 45.067414], [4.55368, 3.938366, 26.888082], [4.547928, 3.916758, 35.285816], [4.51977, 3.940993, 43.677525], [5.021011, 5.655726, 21.246965], [4.820624, 5.23747, 29.674439], [4.817099, 5.233676, 38.066101], [4.922904, 5.316683, 46.447816], [3.656205, 2.411333, 29.672341], [3.647401, 2.412176, 38.066101], [3.589561, 2.430448, 46.350919], [0.155565, -0.050865, 23.430251], [0.0, 0.0, 31.774618], [0.007977, 0.003691, 40.16062], [2.855193, 2.84224, 23.446176], [2.8215, 2.8215, 31.774618], [2.8078, 2.824306, 40.160532], [2.866042, 2.824857, -0.154421], [0.026604, -0.00168, 27.578582], [0.0, 0.0, 35.96894], [0.046699, 0.000927, 44.325571], [2.839659, 2.833144, 27.572837], [2.8215, 2.8215, 35.96894], [2.775745, 2.801003, 44.321875], [3.045645, 5.363692, 25.388766], [2.958009, 5.338799, 33.871779], [2.992138, 5.336336, 42.256351], [5.525386, 2.501417, 25.508789], [5.506491, 2.517299, 33.871779], [5.46701, 2.521148, 42.25608], [2.708106, 0.358945, 21.208306], [2.689864, 0.303633, 29.68095], [2.684991, 0.304201, 38.066101], [2.669144, 0.282396, 46.523748], [0.150475, 3.128891, 29.672688], [0.136509, 3.125701, 38.066101], [0.078069, 3.117297, 46.523574]]}}, "run_times": ["r²SCAN relaxation of a strained layer in the DFT code, 4 runs (20 atoms): 40 to 149 s each on 16 vCPUs (AMD EPYC, Intel Xeon).", "r²SCAN bands and permittivity of a strained layer in the DFT code, 2 runs (20 atoms): 70 to 108 s each on 16 vCPUs (AMD EPYC, Intel Xeon).", "r²SCAN, HSE06, dielectric-dependent hybrid and spin–orbit levels of a strained layer in the DFT code, 2 runs (20 atoms): 169 to 336 s each on 16 vCPUs (AMD EPYC, Intel Xeon).", "r²SCAN relaxation of the superlattice (120 atoms): 440 s on 16 vCPUs (Intel Xeon)."]}